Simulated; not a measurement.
{"formula": "Ca8Mn6Ti2O23", "space_group": "Pmm2", "property": "orbital make-up of the electronic states", "method": {"name": "r²SCAN+U (U = 1.7 eV on Mn and 1.4 eV on Ti), with Löwdin's projections of the states", "program": "our DFT code", "known_error": "In our tests on eleven compounds of Cr to Ni, VASP's U, which acts on other orbitals than our DFT code's, gave the d states 1 to 9 points more of the valence edge, in one made the lowest empty state another band's, and moved the d states' centre up by up to 0.4 eV and the anion's p down by up to 0.6 in the five where those were compared, while another choice of orbitals often changes a share by 10 to 60% of itself."}, "notes": ["Our DFT code projects the states on free atoms' orbitals, made orthogonal by Löwdin's method, and our own script averages over energy, so counts and shares are approximate.", "A shell's centre is the mean energy of the middle 80% of its filled states, over all its element's atoms, and its marks are the means around their 10% and 90% points. Its count includes its share of the bonds, so a formally empty shell has one too.", "What a shell has below the lowest energy that is counted, as in the 2s bands of N, O and F, is left out, so its count can be short.", "Energies are from the Fermi level, and states are counted down to −12 eV. A shell may have gaps between its marks, so its centre is a mean and needn't be a level. Weight in a distant band can pull a mark far out, and the centre too.", "The U lowers the filled states of the shell that it acts on and raises the empty ones, so these figures depend on its size.", "Densities of states are of both spins, and are converged to about 5%, except beside narrow peaks and in dips. Those at the Fermi level are averaged over about 0.1 eV, so beside a steep edge they take in its tail.", "The rest of the states lies in shells that aren't named, such as most elements' outer s, or in no orbital, as between the atoms. Most metals' empty p shells aren't projected on, so their neighbours' counts and shares take in part of that weight.", "The empty d shell of Ca is projected on for the shares, and not for the counts.", "The d shell of Ca is wide enough to take in part of the neighbours' states, so its weight at the Fermi level can be too high.", "The remaining notes are on the crystal's structure and ground state.", "r²SCAN+U can choose the wrong magnetic order, or give one to a crystal that really has none."], "caution": "The crystal's structure or ground state is in some doubt; see the notes after the results.", "values": {"filled_shells": {"Mn 3d": {"electrons_per_atom": 4.8, "centre_eV": -4.84, "lower_mark_eV": -6.6, "upper_mark_eV": -1.7}, "Ti 3d": {"electrons_per_atom": 2.0, "centre_eV": -4.66, "lower_mark_eV": -6.0, "upper_mark_eV": -2.6}, "O 2p": {"electrons_per_atom": 5.1, "centre_eV": -3.64, "lower_mark_eV": -6.1, "upper_mark_eV": -1.6}}, "states_at_the_fermi_level_per_eV_per_atom": 0.035, "mean_states_per_eV_per_atom_in_ranges_from_the_fermi_level": {"−1.5 to 0 eV": 0.18, "−0.3 to 0 eV": 0.036, "0 to 0.3 eV": 0.04, "0 to 1.5 eV": 0.072}, "shares_at_the_fermi_level_percent": {"Mn 3d": 62, "O 2p": 27, "Ca 3d": 1, "the rest": 10}, "states_at_the_fermi_level_per_eV_per_atom_of_its_element": {"Ca 3d": 0.001, "Mn 3d": 0.14, "Ti 3d": 0.002, "O 2p": 0.016}}, "structure": {"cell": {"a": 7.585, "b": 7.476, "c": 7.624}, "sites": [["Ca", "4i", 0.2344, 0.2421, 0], ["Ca", "4i", 0.235, 0.2431, 0.4849], ["Mn", "1a", 0, 0, 0.2368], ["Mn", "1a", 0, 0, 0.7371], ["Mn", "1b", 0, 0.5, 0.2446], ["Mn", "1b", 0, 0.5, 0.7363], ["Mn", "1c", 0.5, 0, 0.2311], ["Mn", "1d", 0.5, 0.5, 0.2363], ["Ti", "1c", 0.5, 0, 0.7208], ["Ti", "1d", 0.5, 0.5, 0.7471], ["O", "1a", 0, 0, 0.4861], ["O", "1a", 0, 0, 0.9855], ["O", "1b", 0, 0.5, 0.4904], ["O", "1b", 0, 0.5, 0.9912], ["O", "1c", 0.5, 0, 0.4689], ["O", "1c", 0.5, 0, 0.9747], ["O", "1d", 0.5, 0.5, 0.9771], ["O", "2e", 0.2476, 0, 0.7333], ["O", "2e", 0.2495, 0, 0.2262], ["O", "2f", 0.2525, 0.5, 0.2672], ["O", "2f", 0.2485, 0.5, 0.7233], ["O", "2g", 0, 0.2499, 0.2351], ["O", "2g", 0, 0.2492, 0.74], ["O", "2h", 0.5, 0.2503, 0.2339], ["O", "2h", 0.5, 0.2596, 0.6739]], "relaxed_in": "r²SCAN+U (U = 1.7 eV on Mn and 1.4 eV on Ti)", "starting_structure": "a calculated one from the Materials Project"}, "ground_state": {"method": "r²SCAN+U", "program": "our DFT code", "energy_above_hull_meV_per_atom": 76, "magnetic_order": "ferrimagnetic", "kind_of_order_is_decided_in_this_method": false}, "notes_on_the_results": {"notes": ["Within 1.5 eV of the Fermi level the density of states, per eV and atom and averaged over about 0.1 eV, is highest (0.64) at the lower end of that range. Within 1.5 eV of the Fermi level it is lowest (0.019) at −0.70 eV.", "The remaining notes are on the crystal's structure and ground state.", "The magnetic order is undecided, since the lowest states are too close to rank with confidence.", "The electrons with a U may settle in several states, and this is the lowest that a search found in this cell.", "The crystal comes out as a metal with its U, which suits insulators: a U favours moments, and an order of charges or orbitals that would open a gap can be missed."]}, "run_times": {"this_property": ["Our DFT code, r²SCAN+U single point with density of states, 2 runs (39 atoms, 5×5×5 k-mesh, 9×9×9 k-mesh for the density of states, spin-polarised): 15 min each on 16 vCPUs (Intel Xeon).", "Of these, the runs added for the analysis of the shells (methods run: r²SCAN+U) used 3.9 vCPU-hours.", "Of these, the runs added for the analysis of the Fermi level (methods run: r²SCAN+U) used 4.1 vCPU-hours.", "A calculation may also rest on runs that weren't added for it."]}}